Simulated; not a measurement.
{"formula": "Hf2PtAl3", "space_group": "P6_3/mmc", "property": "magnetic ground state among collinear orders", "method": {"name": "r²SCAN", "program": "dft", "known_error": "On metals with no moment on V to Ni or in an f shell in our tests, it told rightly whether a magnet has a net moment or is an antiferromagnet in 4 of 7, gave moments to 7 of 18 that have no magnetic order, and made weak magnets' moments several times too large. Its competing phases and elements may have used any of our builds. Put on one zero, their energies agreed within 0.13 meV per atom in nine of ten, but about one magnetic run in fifty ended in another state."}, "notes": ["The moments are spins alone, and a site's is that within a sphere whose radius is about 0.4 of its atom's shortest bond.", "The values with spin–orbit coupling rest on a further run, with no atom moved and the spins started along c. All the others leave it out."], "caution": "Some of these results are doubtful; see the notes after them.", "values": {"magnetic_order": "antiferromagnetic", "kind_of_order_is_decided_in_this_method": true, "net_moment_μB_per_formula_unit": 0.0, "site_moments_μB": {"Hf": [0.2, -0.2]}, "with_spin_orbit": {"sizes_of_spin_moments_μB": {"Hf": 0.18}}, "without_it_on_the_same_k_points": {"sizes_of_spin_moments_μB": {"Hf": 0.21}}, "list_of_orders": [{"order": "the ground state's order (spins opposed in all of the Hf–Hf pairs at 3.04 Å)", "energy_meV_per_magnetic_atom": -4.3}, {"order": "parallel spins", "energy_meV_per_magnetic_atom": 0}, {"order": "no moments", "energy_meV_per_magnetic_atom": 2.2}]}, "structure": {"cell": {"a": 5.272, "c": 8.36}, "sites": [["Hf", "4f", "1/3", "2/3", 0.0681], ["Pt", "2a", 0, 0, 0], ["Al", "6h", 0.8304, 0.6608, 0.25]], "relaxed_in": "r²SCAN", "starting_structure": "a calculated one from the Alexandria database"}, "ground_state": {"method": "r²SCAN", "program": "dft", "energy_above_hull_meV_per_atom": 8}, "notes_on_the_results": {"notes": ["By their coarse meshes of k-points, the list's energies can be several meV off.", "The crystal lies 8 meV per atom above another structure of this formula, one from our own calculations in space group Ama2.", "Spins are opposed in all of the Hf–Hf pairs at 3.04 Å and in 1/3 at 3.25 Å. DFT often gives a metal weak moments that the real one lacks, so this one's may not be real.", "This is the lowest state found from ten collinear starts. The list's distances and energies, per Hf, are from rougher runs with fewer k-points, on the structure relaxed from parallel spins. With the two compared states relaxed and with the full k-points, this state lies 5.8 meV per Hf below parallel spins."]}}